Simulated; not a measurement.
{"formula": "Ta3N5", "space_group": "Cmcm", "property": "point defect", "of": {"defect": "Sb on Ta's site", "site": ["Ta", "8f", 0, 0.1334, 0.56]}, "method": {"name": "r²SCAN supercell at one k-point, searched from several starting structures in PBEsol, corrected for its size, and set against HSE06's band edges, with the energies of the states that are stable or nearly so from a larger supercell of 160 atoms", "program": "VASP 6.6.1, with our DFT code for the band edges and the permittivity, and pydefect 0.10.1 for the correction", "known_error": "This sort of defect wasn't checked systematically, but donors' levels deeper than 0.1 eV were 0.4 eV from measured ones on average, and anion vacancies' 0.6 eV; formation energies were 0.5 eV off for Schottky and Frenkel pairs, nearly all in halides, and a like calculation of neutral oxygen vacancies was 0.8 eV off; those tests had no larger supercell."}, "notes": ["The remaining notes are on the crystal's structure and ground state.", "The gap in r²SCAN is typically 20 to 30% too narrow, by our tests."], "caution": "Some of these results are doubtful; see the notes after them.", "values": {"host_band_gap_eV": 2.24, "stable_charges": [0], "transition_levels": [], "formation_energy_with_fermi_level_at_valence_band_top_eV": {"+2": 4.12, "0": 3.56, "-1": 6.12, "-2": 8.22}, "formation_energy_with_fermi_level_in_mid_gap_eV": 3.56, "growth_for_these_energies": {"chemical_potentials_from_elements_at_0_K_eV": {"Sb": 0.0, "Ta": -1.7}, "in_equilibrium_with": ["elemental Sb", "solid TaN from the Materials Project"]}}, "structure": {"cell": {"a": 3.873, "b": 10.26, "c": 10.296}, "sites": [["Ta", "4c", 0, 0.1968, 0.25], ["Ta", "8f", 0, 0.1334, 0.56], ["N", "4c", 0, 0.7631, 0.25], ["N", "8f", 0, 0.047, 0.1188], ["N", "8f", 0, 0.3079, 0.0741]], "relaxed_in": "r²SCAN", "starting_structure": "a measured one from the Crystallography Open Database"}, "ground_state": {"method": "r²SCAN", "program": "our DFT code", "energy_above_hull_meV_per_atom": 0, "magnetic_order": "none"}, "notes_on_the_results": {"notes": ["Charges from +2 to −2 were calculated, in a supercell of 80 atoms whose images lie 10.3 Å apart. There, at one mean-value k-point, away from Γ, VASP relaxed 56 defect structures with PBEsol, and then, with r²SCAN, the best at each charge that the defect held. A relaxation stops, often at its first step in the second functional, once it is predicted to gain under 4 meV more in the first or 8 meV in the second, and that gain is counted. One that runs out of steps may have up to 50 meV left. The size correction (after Kumagai and Oba) uses a static permittivity of 33 to 56 by axis. Each of two sites of Ta had its own search through the charges. The numbers here are for the site Ta2, on which the defect costs least in r²SCAN, to within 0.1 eV, in mid-gap.", "Aligned by the mean electrostatic potential, HSE06's valence-band top lies 0.43 eV below r²SCAN's, and its conduction-band bottom 0.22 eV above r²SCAN's, whose gap is 1.58 eV with the supercell's settings. These values leave out spin–orbit coupling, which hardly changes the ground state's gap. Unless it is said below, a deep level stays put while those edges move, so its depth changes by that edge's shift.", "With r²SCAN, VASP also relaxed the states that are stable or nearly so in a larger supercell, of 160 atoms whose images lie 12.9 Å apart, and corrected them likewise. That changed their energies by −0.01 eV at 0 and +0.04 eV at −2. The results include those changes, while the structures and any other state's energy are the first cell's. Counting from the valence-band top, the first cell alone gave no level in the gap.", "The defect is neutral at every Fermi level, with no level in the gap. No positive state was found to be stable in the gap (though the crossing (+2/0) lies only 0.28 eV inside the valence band). No negative state was found to be stable in the gap (though the crossing (0/−2) lies only 0.10 eV inside the conduction band).", "At a charge of 0, it has 6 N at 2.00 to 2.25 Å, where Ta had 6 N at 1.95 to 2.26 Å.", "At a charge of +2 it or the atoms near it can rearrange, but the best such structure that was found misses being stable by 0.57 eV where it comes nearest: it has 6 N at 1.93 to 2.40 Å, where Ta had 6 N at 1.95 to 2.26 Å, and lies 0.4 Å off the site, and one N atom has moved 0.9 Å off its site, and two N have formed a bond of 1.60 Å.", "By these energies the crystal can't form from N₂ at 1000 K and 1 bar (−1.03 eV for N), so the growth that needs the least of that gas is taken, whether or not it is the best.", "The levels on the other site are only for information, and are from r²SCAN's energies in the first supercell, counted from HSE06's valence-band top. On Ta1 it costs 0.01 eV less in mid-gap, and has (0/−2) at 2.15 eV.", "At a charge of −1, where it isn't stable, the last carriers may be the band's own, which only so small a cell holds near the defect. An electron that might trap itself beside it wasn't sought. Only the nearest neighbours are listed, so longer bonds may be left out. An element's sites are numbered in the order in which the structure lists them.", "The functionals r²SCAN and HSE06 agree that this defect stays neutral, with no donor or acceptor level. The defect has no settled list of charges in DD-RSH-CAM. No level has a value in two of them. These results aren't independent: each hybrid starts from r²SCAN's structures and spins and tries no other charge, and r²SCAN takes HSE06's band edges.", "Across a series of dopants on Ta's site in this crystal, r²SCAN and HSE06 agree on the trend of the levels that both give as values. Among 7 dopants, 10 pairs of those levels have the same charges and lie at least 5% of the gap apart in some functional, and both put 10 of these pairs in the same order. That leaves out any level that one of them doesn't settle, on which they may agree less. On whether a dopant can turn positive, negative, both or neither anywhere in the gap, they agree for 10 of the 10 whose stable charges both give. DD-RSH-CAM has too few of those levels to be compared."]}, "run_times": {"this_property": ["Our DFT code, r²SCAN single point (16 atoms, 48 k-points): 7 s on 4 vCPUs (AMD EPYC).", "Our DFT code, HSE06 single point with band energies (16 atoms, 81 k-points, bands at 10 k-points): 2.4 min on 16 vCPUs (AMD EPYC).", "Our DFT code, r²SCAN single point with band energies (16 atoms, 96 k-points, bands at 4 k-points): 10 s on 4 vCPUs (AMD EPYC).", "Our DFT code, r²SCAN DFPT Γ-point phonons, permittivity and Born charges with their ground state (16 atoms, 80 k-points, further k-points of its own for the field's response): 58 s on 16 vCPUs (Intel Xeon).", "pydefect, finite-size charge corrections, 60 runs: 2 to 4 s each on 4 vCPUs, summing to 2.2 min.", "Its runs, timed or not, include those on the perfect crystal, and any on an element, but not those behind its hull of competing phases."]}}